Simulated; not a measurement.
{"formula": "Rb2CaH4", "space_group": "I4/mmm", "property": "band gap's change with temperature", "method": {"name": "the non-adiabatic theory of Allen, Heine and Cardona, with r²SCAN's electrons and harmonic phonons from displaced atoms in a supercell", "program": "VASP 6.6.1, with our DFT code for the Born charges and the electronic permittivity; UPET 0.3.1 for the learned potentials; phonopy 4.13.0 to test the phonons; and our own scripts for the force constants, the longest polar waves and Fröhlich's estimate", "known_error": "In our tests on tetrahedral group IV, III–V and II–VI semiconductors, 12 slopes near 300 K were typically 12% off measurement, mostly too gentle, and 15 zero-point shifts 40% off (most against the values in Miglio et al., arXiv:2011.12765), mostly too large in size, but other crystals may err far more: in LiH the method missed nearly all of the gap's measured fall from 0 to 300 K."}, "notes": ["Each shift, and each change of the cell, is from the static crystal, whose atoms are at rest. A band edge's shift is positive upward in energy. The edges' wave vectors are the ground state's, and a real or warm crystal may order its valleys otherwise. Excitons, spin–orbit coupling and the phonons' anharmonicity are left out.", "The phonons were calculated in one supercell, of 112 atoms and with one wave vector for its electrons, and interpolated to a mesh of 16×16×16, with a correction for longer polar waves.", "A broadening of the levels by 20 meV leaves the polar phonons' part of the slope unsure by about 20%, and usually too steep.", "Fröhlich's binding, αħω, is what the field of the polar phonons alone would give a carrier at its band edge, and is only for comparison. Its mass is the square of the mean of √m over directions and over the edge's bands, a polar phonon's energy from the edge.", "A band edge's k is in the reciprocal vectors of the cell that is given.", "The remaining notes are on the crystal's structure and ground state.", "The gap in r²SCAN is typically 20 to 30% too narrow, by our tests."], "caution": "Some of these results are doubtful; see the notes after them.", "structure": {"cell": {"a": 4.481, "c": 14.778}, "sites": [["Rb", "4e", 0, 0, 0.3524], ["Ca", "2a", 0, 0, 0], ["H", "4c", 0, 0.5, 0], ["H", "4e", 0, 0, 0.1558]], "relaxed_in": "r²SCAN", "starting_structure": "a measured one, of the deuterated compound, from the Crystallography Open Database"}, "values": {"slope_at_300_K_meV_per_K": null, "zero_point_shift_meV": null, "shift_at_300_K_meV": null, "change_from_0_to_300_K_meV": null, "band_gap_at_300_K_in_r²SCAN_eV": null, "by_vibrations_at_a_fixed_lattice": {"slope_at_300_K_meV_per_K": -0.62, "zero_point_shift_meV": -690, "shift_at_300_K_meV": -794}, "valence_edge_at_a_fixed_lattice": {"at": "a point near k = (0.44, 0, 0)", "slope_at_300_K_meV_per_K": 0.44, "zero_point_shift_meV": 441, "shift_at_300_K_meV": 515}, "conduction_edge_at_a_fixed_lattice": {"at": "the zone-boundary point k = (0.5, 0, 0.5)", "slope_at_300_K_meV_per_K": -0.19, "zero_point_shift_meV": -249, "shift_at_300_K_meV": -279}, "frohlich_coupling": {"hole": 5.3, "electron": 3.4}, "frohlich_binding_meV": {"hole": 434, "electron": 279}, "frohlich_mass_m_e": {"hole": 2.7, "electron": 1.1}, "mean_electronic_permittivity": 2.8, "mean_static_permittivity": 8.5, "mean_polar_phonon_meV": 83, "mean_phonon_meV": 53, "rms_displacement_along_one_axis_pm": {"H": {"0 K": 17.6, "300 K": 21.3}, "Ca": {"0 K": 5.5, "300 K": 11.4}, "Rb": {"0 K": 5.7, "300 K": 15.7}}}, "ground_state": {"method": "r²SCAN", "program": "our DFT code", "energy_above_hull_meV_per_atom": 4, "band_gap_eV": 3.77, "magnetic_order": "none"}, "notes_on_the_results": {"notes": ["The thermal expansion is left out, since in the learned potential PET-OMAD, which relaxes the structure in place of DFT, some modes change so steeply with strain that the approximation fails by 300 K, as it does near a soft mode or in a very anharmonic crystal.", "Taken at face value it gives a mean linear coefficient of 48.0 × 10⁻⁶/K.", "Without the expansion there are no totals, and the values at a fixed lattice aren't those of a real crystal.", "Halving that mesh moves the shifts at 0 and 300 K by 14 and 8 meV, and the slope by 0.03 meV/K.", "The valence edge's shift was taken 0.09 Å⁻¹ from it, at the nearest point that the sums' meshes hold, which makes it less sure.", "H moves so far that anharmonicity, which is left out, probably matters at 300 K.", "In VASP's runs for the vibrations, the gap between the wave vectors of the ground state's edges is 3.77 eV before any shift."]}, "run_times": {"this_property": ["Our DFT code, r²SCAN single point (7 atoms, 75 k-points): 6 s on 4 vCPUs (Intel Xeon).", "Our DFT code, r²SCAN DFPT permittivity and Born charges with their ground state (7 atoms, 75 k-points, further k-points of its own for the field's response): 11 s on 4 vCPUs (AMD EPYC).", "The learned potential PET-OMAD, relaxation, and quasi-harmonic phonons in supercells (7-atom unit cell): 77 s on 4 vCPUs (Intel Xeon)."]}}